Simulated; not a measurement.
{"formula": "CoAuSe2", "space_group": "R-3m", "property": "plasma frequency and Fermi velocity", "method": {"name": "r²SCAN", "program": "The DFT code and BoltzTraP2 26.3.1", "known_error": "In our tests on 28 metals, its plasma frequencies missed the measured ones by 13% in the median and were mostly too high, most of all in the magnets Fe and FeSn, at 1.7 and 2.6 times the measured."}, "notes": ["BoltzTraP2 interpolated the bands from 740 irreducible k-points. The sums over the Fermi surface are at 300 K, without spin–orbit coupling. The plasma frequency is Drude's, unscreened. All electrons are taken to have one mean free path λ, which isn't calculated. Correlations that make electrons heavier are left out."], "caution": "Some of these results are doubtful; see the notes after them.", "values": {"plasma_frequency_eV": 0.38, "rms_fermi_velocity_1e5_m_per_s": 1.75, "resistivity_times_mean_free_path_1e-16_ohm_m2": 646, "lowest_plasma_frequency_eV": 0.35, "highest_plasma_frequency_eV": 0.43, "resistivity_times_mean_free_path_along_best_axis_1e-16_ohm_m2": 529, "resistivity_times_mean_free_path_along_worst_axis_1e-16_ohm_m2": 726}, "structure": {"cell": {"a": 3.539, "c": 21.808}, "sites": [["Co", "3a", 0, 0, 0], ["Au", "3b", 0, 0, 0.5], ["Se", "6c", 0, 0, 0.3885]], "relaxed_in": "r²SCAN", "starting_structure": "a calculated one from the Alexandria database"}, "ground_state": {"method": "r²SCAN", "program": "dft", "energy_above_hull_meV_per_atom": 0, "magnetic_order": "none"}, "notes_on_the_results": {"notes": ["The plasma frequency is 0.35 eV in the ab plane and 0.43 along c, with a root mean square of 0.38. On their own k-mesh, these sums have 0.035 states per eV and atom at the Fermi level.", "The resistivity times λ is 726 × 10⁻¹⁶ Ω m² in the ab plane and 529 along c, with a harmonic mean of 646.", "In this method it has few carriers, whose number rests on a slight overlap of the bands, so these figures are only rough.", "The remaining notes are on the crystal's structure and ground state.", "The crystal's relaxation began in space group C2/m with 8 atoms in the primitive cell, and ended within 0.03 Å of the higher symmetry of space group R-3m.", "The ground state's bands, in r²SCAN, touch or overlap only slightly, and that functional can close a real gap.", "Spin–orbit coupling takes the ground state's density of states at the Fermi level from 0.05 to 0.08 per eV per atom."]}, "run_times": {"this_property": ["r²SCAN single point with band energies, 4 runs (4 atoms, 722 k-points): from 17 s (bands at 104 k-points) to 31 s (bands at 320 k-points) on 4 vCPUs (Intel Xeon), summing to 1.7 min.", "r²SCAN single point with band energies (4 atoms, 722 k-points, bands at 740 k-points): 8 s on 16 vCPUs (Intel Xeon).", "BoltzTraP2, band interpolation and Boltzmann transport, 3 runs (4 atoms, 3 bands): from 3 s (104 irreducible k-points) to 6 s (740 irreducible k-points) on 4 vCPUs (AMD EPYC), summing to 13 s.", "Together these used 9.7 vCPU-minutes."]}}